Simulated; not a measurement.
{"material": "amorphous Ta₄₃Zr₂₇Bi₂₄Ga₆ oxide", "family": "optical oxide films and glasses", "design": {"base": "Ta", "second": "Bi", "second_percent": 24, "third": "Zr", "third_percent": 27, "fourth": "Ga", "fourth_percent": 6}, "nominal_atomic_percent": {"Bi": 7.83, "Ga": 1.96, "O": 67.37, "Ta": 14.03, "Zr": 8.81}, "method": "One cell of this glass, which learned potentials quenched from the melt and DFT then relaxed. One cell's values scatter about the glass's. Springs kept the hot anions from pairing. So fast a quench leaves more disorder than a real glass has, and the composition may really crystallise or unmix. VASP then calculated the cells in r²SCAN+rVV10 at one k-point, without spin. A cell counts as relaxed if no force is over 0.15 eV/Å. A learned potential proposes how the ions follow a strain or a field, and directions in which it slides are pinned. That can leave one cell's modulus a fifth too high. The moduli are Voigt's averages, an upper bound. Neighbours are counted within 1.32 times the cation's usual distance to its three nearest anions, and their means are over the cations. The mean bond length averages each kind of bond's median. The formation energy is from the elements' crystals and molecules, whose runs had their own cutoff and k-meshes, with no correction. The electrons' responses are plain r²SCAN's. The spectrum is of independent electrons on a finer mesh, with the empty bands raised by HSE06's shift. Tauc's line is fitted where α is 30,000 to 200,000 per cm, and no gap is given where it ends well below the cells' lowest transitions. The index is at 633 nm, from ε∞ in a finite field, with that spectrum's dispersion.", "check_against_measurements": {"summary": "Against measurements on dense films and bulk glasses of oxides and oxynitrides, this method's mean error, and its root-mean-square error in a change, were: density 1% low and 5% (45 cases); Young's modulus 18% low and 21% (29 cases); index 1% high and 3% (34 cases); dielectric constant κ 3% low and 37% (76 cases); Tauc gap 13% low and 23% (31 cases, and 1 with no value). Over amorphous materials of all sorts, they were 1% high and 2% for 50 bond lengths, and 1% high and 13% for 53 coordination numbers. No formation energy or thermal conductivity was compared.", "properties": {"density": {"bar": "met", "least_change_taken_as_resolved": "12%"}, "Young's modulus": {"bar": "missed, with an error in a change of 21% (23% among films), against a bar of 11% and 64% for predicting no change", "least_change_taken_as_resolved": "26%"}, "refractive index": {"bar": "missed, with an error in a change of 4.1% among films, against a bar of 3.5% and 19% for predicting no change", "least_change_taken_as_resolved": "7%"}, "dielectric constant κ": {"bar": "missed, with an error in a change of 37% (45% among films), against a bar of 15% and 90% for predicting no change", "least_change_taken_as_resolved": "57%"}, "Tauc gap": {"bar": "missed, with an error in a change of 23%, against a bar of 9% and 39% for predicting no change", "least_change_taken_as_resolved": "26%"}, "mean bond length": {"bar": "missed, with an error in a change of 2.7% among films, against a bar of 2% and 22% for predicting no change", "least_change_taken_as_resolved": "4%"}, "mean coordination number": {"bar": "missed, with an error in a change of 13% (15% among films), against a bar of 10% and 69% for predicting no change", "least_change_taken_as_resolved": "17%"}}}, "atoms_in_the_cell": {"Bi": 7, "Ga": 2, "O": 69, "Ta": 15, "Zr": 9}, "density_g_per_cm3": 7.144, "youngs_modulus_gpa": 81.238, "mean_coordination": 6.061, "mean_bond_length_angstrom": 2.096, "formation_energy_ev_per_atom": -2.863, "bulk_modulus_gpa": 65.554, "shear_modulus_gpa": 31.403, "failures": [], "structure_from_the_learned_potential": {"cubic_cell_side_angstrom": 11.407, "positions_angstrom": {"Bi": [[1.229, 8.446, 4.715], [2.535, 3.029, 8.22], [4.193, 2.166, 5.261], [3.39, 10.324, 10.678], [5.519, 1.919, 11.397], [4.709, 9.855, 3.599], [6.324, 3.923, 7.973]], "Ga": [[5.781, 6.012, 10.614], [3.3, 5.72, 6.762]], "O": [[4.224, 0.543, 3.308], [4.159, 3.171, 1.457], [6.445, 2.722, 6.052], [9.333, 3.093, 10.103], [8.907, 2.421, 6.934], [11.098, 9.527, 9.213], [1.545, 3.907, 10.211], [4.356, 1.606, 7.621], [1.338, 10.171, 0.14], [9.534, 10.728, 2.366], [7.514, 11.16, 7.767], [2.418, 2.645, 3.528], [0.653, 9.514, 6.444], [8.338, 1.681, 1.327], [8.866, 7.346, 4.223], [9.621, 2.18, 4.176], [9.284, 5.759, 6.598], [6.739, 5.492, 6.187], [10.993, 9.377, 3.789], [11.267, 1.551, 9.54], [10.226, 0.082, 7.603], [7.973, 8.491, 2.123], [2.346, 3.161, 5.985], [9.468, 8.192, 8.177], [5.475, 11.072, 6.214], [0.621, 8.009, 1.777], [8.079, 8.685, 10.424], [8.282, 4.497, 1.474], [3.08, 7.858, 9.249], [6.439, 5.976, 3.304], [5.019, 9.309, 1.681], [6.867, 1.819, 8.959], [9.597, 6.872, 0.492], [4.0, 2.899, 10.238], [6.881, 6.634, 0.603], [1.926, 5.686, 0.518], [11.31, 4.332, 4.97], [7.179, 10.729, 0.612], [4.148, 7.32, 6.888], [6.737, 4.386, 10.435], [7.147, 2.774, 3.705], [11.37, 7.05, 5.38], [9.157, 0.072, 10.165], [2.011, 5.382, 8.08], [8.024, 0.108, 5.053], [3.75, 0.606, 0.68], [6.7, 8.455, 7.191], [9.044, 9.425, 5.961], [8.829, 6.254, 9.441], [10.8, 4.755, 0.09], [3.987, 5.505, 10.686], [5.14, 0.251, 10.046], [1.769, 2.492, 0.871], [4.262, 4.272, 7.519], [11.004, 0.623, 0.505], [10.221, 9.608, 0.155], [8.602, 4.68, 4.047], [2.516, 5.776, 5.114], [4.698, 4.098, 4.488], [10.631, 2.932, 1.809], [1.56, 11.338, 2.562], [0.251, 7.129, 10.477], [10.316, 5.968, 2.746], [1.951, 0.013, 9.494], [5.339, 8.079, 10.429], [4.792, 9.944, 8.372], [1.235, 5.179, 2.752], [6.741, 9.482, 4.351], [6.123, 6.445, 8.722]], "Ta": [[8.884, 11.394, 0.649], [8.134, 1.927, 5.292], [5.642, 0.409, 8.227], [9.814, 8.084, 10.258], [7.058, 10.087, 6.229], [10.441, 9.71, 7.308], [4.848, 8.073, 8.469], [10.046, 5.805, 4.909], [6.496, 4.602, 4.52], [1.665, 4.298, 4.327], [0.154, 6.231, 1.266], [2.754, 1.297, 2.19], [0.213, 11.126, 10.222], [8.984, 3.036, 2.557], [3.045, 3.971, 0.158]], "Zr": [[1.987, 6.311, 9.88], [11.368, 2.818, 11.234], [6.615, 8.711, 0.501], [8.855, 9.342, 3.787], [0.104, 10.022, 1.802], [8.228, 6.445, 2.347], [7.949, 6.823, 7.662], [9.089, 1.51, 8.752], [8.719, 4.868, 10.89]]}}, "structure_relaxed_by_dft": {"cubic_cell_side_angstrom": 11.32, "positions_angstrom": {"Bi": [[1.283, 8.288, 4.683], [2.416, 2.934, 8.221], [4.108, 2.111, 5.282], [3.408, 10.224, 10.528], [5.578, 1.845, 11.18], [4.628, 9.778, 3.526], [6.347, 3.868, 8.031]], "Ga": [[5.732, 5.999, 10.514], [3.315, 5.494, 6.645]], "O": [[4.327, 0.593, 3.246], [4.126, 3.146, 1.487], [6.162, 2.081, 6.403], [9.228, 3.078, 10.095], [8.716, 2.491, 6.915], [11.015, 9.475, 9.141], [1.51, 3.906, 10.161], [3.957, 1.359, 7.527], [1.339, 10.149, 0.119], [9.517, 10.709, 2.365], [7.459, 11.237, 7.469], [2.399, 2.626, 3.522], [0.743, 9.481, 6.378], [8.28, 1.678, 1.419], [8.763, 7.306, 4.243], [9.406, 2.112, 4.279], [9.24, 5.594, 6.593], [6.735, 5.488, 6.123], [10.927, 9.275, 3.767], [11.193, 1.62, 9.445], [10.185, 0.115, 7.518], [7.938, 8.491, 2.083], [2.318, 3.314, 5.981], [9.5, 8.084, 8.073], [5.347, 10.881, 6.021], [0.711, 7.999, 1.781], [8.037, 8.691, 10.278], [8.196, 4.448, 1.515], [3.051, 7.827, 9.106], [6.319, 6.059, 3.199], [4.955, 9.237, 1.579], [6.733, 1.83, 8.991], [9.542, 6.87, 0.521], [3.944, 2.861, 10.147], [6.927, 6.575, 0.522], [1.953, 5.682, 0.499], [11.181, 4.282, 4.85], [7.098, 10.723, 0.568], [4.184, 7.12, 6.798], [6.644, 4.317, 10.327], [6.943, 2.785, 4.016], [11.248, 7.018, 5.487], [9.097, 0.1, 10.062], [2.004, 5.314, 7.993], [7.918, 11.267, 4.784], [3.759, 0.594, 0.61], [6.704, 8.356, 7.173], [8.985, 9.362, 5.928], [8.81, 6.225, 9.406], [10.698, 4.743, 0.14], [3.955, 5.474, 10.539], [5.102, 0.223, 9.836], [1.765, 2.475, 0.869], [4.27, 4.098, 7.57], [10.914, 0.702, 0.5], [10.154, 9.604, 0.169], [8.48, 4.687, 3.98], [2.436, 5.837, 5.039], [4.657, 4.14, 4.689], [10.593, 2.964, 1.935], [1.667, 11.241, 2.556], [0.26, 7.103, 10.417], [10.266, 5.998, 2.766], [1.927, 0.029, 9.351], [5.313, 8.018, 10.31], [4.806, 9.854, 8.195], [1.237, 5.175, 2.691], [6.617, 9.224, 4.312], [6.115, 6.356, 8.637]], "Ta": [[8.842, 0.002, 0.646], [7.897, 1.736, 5.381], [5.531, 0.47, 7.971], [9.767, 8.043, 10.149], [6.961, 9.93, 6.109], [10.424, 9.642, 7.213], [4.838, 7.98, 8.334], [9.96, 5.79, 4.888], [6.424, 4.733, 4.457], [1.647, 4.282, 4.278], [0.195, 6.236, 1.262], [2.845, 1.318, 2.143], [0.225, 11.076, 10.129], [8.951, 3.014, 2.651], [3.046, 3.946, 0.171]], "Zr": [[1.991, 6.265, 9.757], [11.274, 2.824, 11.188], [6.594, 8.686, 0.461], [8.811, 9.341, 3.761], [0.16, 10.001, 1.822], [8.201, 6.445, 2.33], [7.955, 6.739, 7.606], [9.079, 1.551, 8.68], [8.635, 4.869, 10.879]]}}, "run_times": ["melt and quench on the learned potential PET-MAD-S 1.6 (with VASP's single points, to correct its pressure), 6 runs (98 to 102 atoms): 5,213 to 9,036 s each on 4 vCPUs (AMD EPYC, Intel Xeon).", "r²SCAN+rVV10 relaxation in VASP, 6 runs (98 to 102 atoms): 671 to 2,288 s each on 16 vCPUs (AMD EPYC, Intel Xeon).", "r²SCAN response to a field in VASP, 4 runs (101 atoms): 1,632 to 3,953 s each on 16 vCPUs (AMD EPYC, Intel Xeon).", "r²SCAN response to a field in VASP (again, by damped steps, as the Born charges had missed their sum rule), 3 runs (101 atoms): 2,264 to 7,024 s each on 16 vCPUs (AMD EPYC, Intel Xeon).", "r²SCAN+rVV10 force constants in VASP, 3 runs (101 atoms): 943 to 1,442 s each on 16 vCPUs (AMD EPYC).", "r²SCAN+rVV10 elastic constants in VASP, 6 runs (98 to 102 atoms): 1,461 to 3,032 s each on 16 vCPUs (AMD EPYC, Intel Xeon).", "HSE06 levels in VASP, 4 runs (101 atoms): 275 to 383 s each on 16 vCPUs (AMD EPYC, Intel Xeon).", "r²SCAN optical spectrum in VASP, 4 runs (101 atoms): 502 to 993 s each on 16 vCPUs (AMD EPYC, Intel Xeon).", "r²SCAN response to a field in VASP (again, by damped steps, as the Born charges had missed their sum rule), with no result: 7,386 s on 16 vCPUs (AMD EPYC)."]}